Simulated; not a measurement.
{"formula": "MgPt2Al5", "space_group": "Immm", "property": "relaxed structure and formation energy", "method": {"name": "r²SCAN", "program": "dft", "known_error": "On alloys and other crystals with few anions or none in our tests, it missed measured formation enthalpies by 0.05 eV per atom and volumes by 1.5% on average. Its competing phases and elements may have used any of our builds. Put on one zero, their energies agreed within 0.13 meV per atom in nine of ten, but about one magnetic run in fifty ended in another state."}, "notes": ["A learned potential took the relaxation's first steps, and DFT finished it. No distortion of lower symmetry was looked for, except any that an order of spins or orbitals brings, so the crystal may be unstable against one.", "The values with spin–orbit coupling rest on a further run, with no atom moved. All the others leave it out.", "The hull is built from a list of measured and predicted phases of these elements, in the same method. Most of those were relaxed by a learned potential and then loosely by DFT, which in a few left the potential's cell as it was.", "In our tests the cohesive energies of 22 transition metals missed by 0.4 eV per atom on average, and a compound carries its elements' errors in proportion.", "The states at the Fermi level are averaged over about 0.1 eV.", "A label such as Al1 counts that element's sites, in the structure's order.", "The formation energy is relative to hcp Mg, fcc Pt and fcc Al.", "Our list of phases has no other structure of this formula, so none was compared."], "values": {"formation_energy_eV_per_atom": -0.673, "energy_above_hull_meV_per_atom": 89, "cohesive_energy_eV_per_atom": 4.55, "band_gap_eV": 0.0, "states_at_fermi_level_per_eV_per_atom": 0.33, "unenhanced_sommerfeld_coefficient_mJ_per_K2_per_mol_of_atoms": 0.77, "density_g_per_cm3": 6.66, "volume_Å3_per_atom": 17.11, "magnetic_order": "none", "formation_energy_with_spin_orbit_eV_per_atom": -0.668, "band_gap_with_spin_orbit_eV": 0.0, "states_at_fermi_level_with_spin_orbit_per_eV_per_atom": 0.33, "dimensions_of_bonding": 3, "is_polar": false, "nearest_neighbours_Å": {"Pt–Al": 2.45, "Mg–Pt": 2.88}, "neighbours": {"Mg": "4 Pt at 2.88 Å and 8 Al at 3.39 Å", "Pt": "7 Al (1 at 2.45, 2 at 2.56 and 4 at 2.61 Å) and 2 Mg at 2.88 Å", "Al1": "2 Pt at 2.45 Å (180° apart) and 8 Al at 2.79 Å", "Al2": "3 Pt (1 at 2.56 and 2 at 2.61 Å), 6 Al at 2.76 to 2.98 Å and 2 Mg at 3.39 Å"}, "shortest_distances_of_other_pairs_Å": {"Mg–Mg": 3.75, "Pt–Pt": 3.75}, "lowest_mixture_of_other_formulas": [{"formula": "Mg4Pt9Al24", "space_group": "P-1", "share_of_atoms": 0.771, "formation_energy_eV_per_atom": -0.744, "structure_is_by_analogy": true}, {"formula": "MgPtAl2", "space_group": "Cmcm", "share_of_atoms": 0.167, "formation_energy_eV_per_atom": -0.768, "structure_is_from": "Alexandria"}, {"formula": "PtAl2", "space_group": "Fm-3m", "share_of_atoms": 0.062, "formation_energy_eV_per_atom": -0.966, "structure_is_from": "the Materials Project"}], "energy_above_that_mixture_meV_per_atom": 89}, "structure": {"cell": {"a": 3.746, "b": 7.874, "c": 9.282}, "sites": [["Mg", "2a", 0, 0, 0], ["Pt", "4j", 0.5, 0, 0.2357], ["Al", "2d", 0.5, 0, 0.5], ["Al", "8l", 0, 0.1893, 0.3466]], "relaxed_in": "r²SCAN", "before_relaxation": {"source": "a calculated one from the Alexandria database", "space_group": "Immm", "cell": {"a": 3.661, "b": 7.985, "c": 9.445}, "sites": [["Mg", "2a", 0, 0, 0], ["Pt", "4j", 0.5, 0, 0.236], ["Al", "2d", 0.5, 0, 0.5], ["Al", "8l", 0, 0.1932, 0.3501]]}}, "notes_on_the_results": {"notes": ["No moments survive from a start with parallel spins."]}, "run_times": {"relaxation_and_ground_state": ["The learned potential PET-MAD, first guess at the structure, which DFT may not use (8 atoms): 13 s on 4 vCPUs (AMD EPYC).", "r²SCAN single point, 4 runs (8 atoms): from 5 s (288 k-points, light settings) to 12 s (640 k-points) on 4 vCPUs (AMD EPYC), summing to 31 s.", "r²SCAN relaxation, 2 runs (8 atoms): 7 s (320 k-points, 8 steps) and 7 s (640 k-points, 6 steps) on 16 vCPUs (AMD EPYC).", "r²SCAN single point with band energies (8 atoms, 375 k-points, bands at 286 k-points): 8 s on 16 vCPUs (Intel Xeon).", "r²SCAN single point with density of states (8 atoms, 144 k-points, 1,152-point k-mesh for the density of states): 15 s on 4 vCPUs (Intel Xeon).", "r²SCAN+SOC single point with density of states (8 atoms, 144 k-points, 1,152-point k-mesh for the density of states): 16 s on 16 vCPUs (AMD EPYC).", "Together these used 14 vCPU-minutes."]}}